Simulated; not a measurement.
{"property": "core-level binding energies and their shifts (XPS)", "surface": "Si₀.₅Ge₀.₅(100)-(2×1), with one H on each dimer atom", "species": "O (oxygen atom), adsorbed whole. It is bonded to 2 Si of the surface. Within the slab 1 Si–Si bond opened.", "structure_from": "r²SCAN+rVV10 in our DFT code relaxed it, after a search with a learned potential. It's the lowest structure found in which the adsorbate stays whole, and its reactions, which may lead lower, weren't searched for. In that functional it lies at -6.43 eV from the clean slab and the free adsorbate.", "series": ["Core levels after adsorption of single atoms on Si₀.₅Ge₀.₅(100)-(2×1), with one H on each dimer atom, changing the element", "Core levels after adsorption of OHx on Si₀.₅Ge₀.₅(100)-(2×1), with one H on each dimer atom, changing the number of H", "Core levels after adsorption of O on H-ended (100) faces, changing the semiconductor", "Core levels after adsorption of O on Si₀.₅Ge₀.₅(100), changing how the surface is ended"], "slab": "The slab was cut from the bulk crystal, with 7 atomic layers and an H-capped back. The lowest 2 layers and their H are held. Here its cell has 28 Si, 28 Ge, 24 H and O in all, on 1.22 nm², which makes 0.82 of the added species per nm². The alloy is one random arrangement, with each layer half Ge and every dimer Si–Ge, whereas Ge gathers at a real face.", "definition": "A binding energy is the energy that takes one electron out of that atom's core shell, with the other electrons relaxed and the nuclei held, as in the main line of an X-ray photoelectron spectrum (XPS). It counts from the clean face's vacuum level, with the substrate's own lines held where they are on the clean face, as spectra are aligned in practice. A measured spectrum counts from the sample's Fermi level, and so lies several eV lower, so it's the distances between the lines here, the substrate's included, that compare with one. A shift is this line less the other, so that a positive one is a higher binding energy. Its initial-state part is the change in the depth of the shell's Kohn–Sham level without a hole, and its final-state part is the rest, which is negative where the hole is better screened. Satellites, multiplets and vibrations are left out.", "method": "Plane-wave PAW DFT in VASP 6.6.1, in r²SCAN, HSE06 and PBEsol, all on that one structure, with a cutoff of 450 eV, real-space projectors, Gaussian smearing of 0.05 eV, a shifted 2×2 mesh, and the Coulomb kernel cut off across the vacuum. The PAW files are Si_GW, Ge_d, H and O. Each energy is the difference of two self-consistent total energies, with and without the hole (ΔSCF). The hole is spherical and has no spin, and the rest of the core is frozen. The runs have no spin. The electron leaves the slab. Our own classical correction turns the thin slab, with a hole in every cell, into a thick solid with one hole. It treats the hole as a charge in a layered dielectric (after Komsa and Pasquarello, Phys. Rev. Lett. 110, 095505, 2013), whose permittivity is the slab's own answer to a field in r²SCAN. With a hole the bands' fillings are held, with few or no empty bands, so VASP's warnings of too few bands and of their order are expected. The energy is minimised until a step gains under 3 meV, or for at most 16 steps (twice, if those still gain over 30), in PBEsol from the ground state's orbitals, and then in each other functional from the last one's. That aims at the state which grows out of the ground state, though where the hole pulls an empty level down, electrons can drift into it. Ge's 3d shell is in the valence, so a hole in its 3p shell stands in for one in 3d. HSE06 took one point of that mesh, plus r²SCAN's change from there to the whole mesh. Charges are Bader's, from critic2, and count the hole's own. They're only a rough guide to a shift, since a hole makes its atom's basin swell, and the border between two atoms of one element moves easily. So a species' gain of Bader electrons overstates what the hole draws from the slab, most of all where its atom is bonded to the surface. A bond here is a distance within about 0.4 Å of the sum of two covalent radii.", "scale": "The calculation gives only differences, so each functional is made to match one measured line of each element, which no shift depends on: O 1s at 539.9 eV in H2O gas (as given by Ozaki et al., 2016); Si 2p3/2 at 107.1 eV in SiH4 gas (our estimate from the 107.3 eV that Ozaki et al., 2016 give for Si 2p, which we take for the doublet's centre); Ge 3d5/2 at 36.85 eV in GeH4 gas (our estimate from the unresolved doublet's 36.9 eV in Perry and Jolly, 1973, on a later calibration).", "known_errors": "Our lab check was on bare and ended faces of Si, Ge, diamond and SiC, small organic molecules on Si and Ge, and bare III–V faces. r²SCAN missed 31 measured shifts between two lines of one element in one sample by 0.12 eV on average, or 25% of their mean size (HSE06 by 0.12 eV and PBEsol by 0.14 eV), and by 0.6 at most, and had the right sign in 24 of the 25 of 0.2 eV or more. It missed 6 distances between lines of unlike elements by 0.17 eV on average, or 0.06% (HSE06 by 0.16 eV and PBEsol by 0.24 eV), and by 0.3 at most. In a change of those from one species or surface to another it missed by 0.23 eV, or 25% of the changes' mean size. That met our own marks. On the molecules by which we chose the PAW files, r²SCAN's shifts differed on average from those of all-electron PySCF, whose whole core relaxes, by 0.03 eV for O (2%; 8 molecules; 0.05 eV in the final-state part alone), 0.18 eV for Si (7%; 6 molecules; 0.11 eV in the final-state part alone) and 0.04 eV for Ge (1%; 5 molecules; 0.10 eV in the final-state part alone). In tests on a few insulators and semiconductors, a line moved by 0.03 eV on average and 0.16 at most with the holes twice as far apart, at the same coverage (21 holes, in PBEsol); by 0.03 eV on average and 0.10 at most with a thicker slab (9 holes, in PBEsol); by 0.01 eV on average and 0.08 at most with a finer k-mesh (15 holes, in PBEsol); by 0.03 eV on average and 0.13 at most with a cutoff of 600 eV and exact projectors (9 holes, in r²SCAN). Between our thin slabs of one compound, the distance of the substrate's own lines from each other varies by up to about 0.4 eV (0.7 in SrTiO₃). No shift of a surface species from a free molecule was checked against measurements, and such a one also has the error of the face's vacuum level. The lines are for this coverage, and include the field of the species in the other cells. In three PBEsol tests outside metals, a quarter of the coverage moved a line by 0.14 to 0.37 eV, or 14 to 27% of the species' change to the vacuum level. A line also depends on its structure: bonds 0.02 Å shorter moved one molecule's Hf 4f by 0.22 eV.", "substrate": {"about": "Its own lines are of a hole on one atom near the clean slab's middle, which is only 4 Å under its outermost atoms, moved by their initial-state shifts to the mean of that element's atoms there.", "binding_energy_eV": {"Si 2p3/2": {"r²SCAN": 103.95, "HSE06": 104.0, "PBEsol": 104.08}, "Ge 3d5/2": {"r²SCAN": 33.63, "HSE06": 33.68, "PBEsol": 33.69}}, "standard_deviation_of_those_atoms'_levels_in_r²SCAN_eV": {"Si": 0.18, "Ge": 0.12}, "electronic_permittivity_in_the_slab's_middle_in_r²SCAN": 12.2, "change_of_the_vacuum_level_from_the_clean_face's_in_r²SCAN_eV": 0.03}, "lines": [{"line": "O 1s", "atom": "O1", "which_is": "O, bonded to 2 Si of the surface", "atoms_like_it_with_itself": 1, "bond_lengths_ang": {"surface Si": [1.64, 1.65]}, "height_over_the_clean_face's_outermost_heavy_atom_ang": -0.1, "binding_energy_eV": {"r²SCAN": 535.86, "HSE06": 535.75, "PBEsol": 535.89}, "shifts": [{"from": "free H2O's O bonded to 2 H", "eV": {"r²SCAN": -4.04, "HSE06": -4.15, "PBEsol": -4.01}, "initial-state_part_in_r²SCAN_eV": 0.27, "final-state_part_in_r²SCAN_eV": -4.31}], "in_r²SCAN": {"bader_charge_without_and_with_the_hole_e": [-1.65, -0.97], "species'_gain_of_bader_electrons_with_the_hole": 0.33, "correction_for_the_hole's_images_already_included_eV": 2.26}}, {"line": "Si 2p3/2", "atom": "Si2", "which_is": "surface Si bonded to 2 Si and Ge, and to O of the species", "atoms_like_it_with_itself": 1, "bond_lengths_ang": {"Si": [2.37, 2.38], "Ge": [2.38], "species O": [1.65]}, "height_over_the_clean_face's_outermost_heavy_atom_ang": -1.3, "binding_energy_eV": {"r²SCAN": 104.79, "HSE06": 104.83, "PBEsol": 104.83}, "shifts": [{"from": "the substrate's own line", "eV": {"r²SCAN": 0.84, "HSE06": 0.83, "PBEsol": 0.75}, "initial-state_part_in_r²SCAN_eV": 0.46, "final-state_part_in_r²SCAN_eV": 0.38}], "in_r²SCAN": {"bader_charge_without_and_with_the_hole_e": [1.01, -0.04], "correction_for_the_hole's_images_already_included_eV": 2.18}}, {"line": "Si 2p3/2", "atom": "Si3", "which_is": "surface Si bonded to H and 2 Ge, and to O of the species", "atoms_like_it_with_itself": 1, "bond_lengths_ang": {"H": [1.49], "Ge": [2.37, 2.44], "species O": [1.64]}, "height_over_the_clean_face's_outermost_heavy_atom_ang": 0.3, "binding_energy_eV": {"r²SCAN": 105.05, "HSE06": 105.07, "PBEsol": 105.04}, "shifts": [{"from": "the substrate's own line", "eV": {"r²SCAN": 1.1, "HSE06": 1.06, "PBEsol": 0.95}, "initial-state_part_in_r²SCAN_eV": 0.46, "final-state_part_in_r²SCAN_eV": 0.64}], "in_r²SCAN": {"bader_charge_without_and_with_the_hole_e": [1.74, 0.97], "correction_for_the_hole's_images_already_included_eV": 2.29}}], "agreement_of_the_functionals": {"shifts_whose_sign_they_agree_on": 3, "shifts_whose_sign_they_disagree_on": 0, "their_mean_span": "0.12 eV, or 6% of the shifts' mean size"}, "clean_face's_top_atoms'_binding_energies_in_r²SCAN_eV": ["Si bonded to H and 3 Ge, 0.0 Å deep: 104.17", "Si bonded to H, Si and 2 Ge, 0.1 Å deep: 104.14", "Si bonded to H, 2 Si and Ge, 0.1 Å deep: 104.13", "Si bonded to Si and 3 Ge, 1.3 Å deep: 103.95"], "structure": {"about": "In Å, with z along the outward normal. The atoms with lines are numbered, and the rest of the species and the slab's nearest atoms follow.", "cell_ang": [[11.067, 0.0, 0.0], [0.0, 11.067, 0.0], [0.0, 0.0, 21.0]], "atoms": ["O1 0.00 0.00 0.00", "Si2 0.82 0.75 -1.23", "Si3 -0.36 -1.56 0.35", "H -0.84 -1.60 1.76", "Si -0.69 2.08 -2.49", "Ge -2.04 -2.29 -1.15", "Si 1.99 -0.73 -2.68", "Ge 2.65 1.62 0.01", "Ge 1.55 -3.07 0.12", "H 2.18 1.99 1.42", "H 2.06 -3.53 1.49"]}, "run_times": ["the ground state of a slab in VASP, in PBEsol and then r²SCAN, with its answer to a field (81 atoms): 647 s on 16 vCPUs (AMD EPYC).", "the ground state of a slab in VASP, in PBEsol and then r²SCAN and then HSE06 (81 atoms): 918 s on 16 vCPUs (AMD EPYC).", "a core hole of a slab in VASP, in PBEsol and then r²SCAN, 3 runs (81 atoms): 254 to 395 s each on 16 vCPUs (AMD EPYC, Intel Xeon).", "a core hole of a slab in VASP, in PBEsol and then r²SCAN and then HSE06, 3 runs (81 atoms): 580 to 997 s each on 16 vCPUs (AMD EPYC)."]}